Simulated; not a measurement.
{"formula": "NaNpF6", "space_group": "Fm-3m", "property": "band gap", "method": {"name": "HSE06, without phonons or spin–orbit coupling", "program": "dft", "known_error": "We have no test on such magnets, and in our tests on four magnetic dioxides of actinides HSE06 missed the measured gap by 0.3 eV on average."}, "notes": ["Spin–orbit coupling, which is left out, splits a partly filled f shell, and may change this gap markedly.", "The remaining notes are on the crystal's structure and ground state.", "A partly filled 5f shell has several states in r²SCAN, and a calculation can end in one that is up to 0.1 eV per atom above the lowest, with another gap and another ranking of the magnetic orders.", "The ground state's moments on neptunium are the spins alone, without the orbital moments that spin–orbit coupling brings. The real moments on neptunium, and their order, may be quite different, or they may vanish.", "r²SCAN puts the filled 5f levels of neptunium too high and the empty ones too low, so the real gap may be much wider than r²SCAN's, as it was by 1.5 to 2 eV in our tests of three dioxides.", "r²SCAN can choose the wrong magnetic order, or give one to a crystal that really has none."], "caution": "The crystal's structure or ground state is in some doubt; see the notes after the results.", "structure": {"cell": {"a": 8.686}, "sites": [["Na", "4a", 0, 0, 0], ["Np", "4b", 0.5, 0.5, 0.5], ["F", "24e", 0.262, 0, 0]], "relaxed_in": "r²SCAN", "starting_structure": "a calculated one, made by putting other elements into a structure from the Materials Project or the Crystallography Open Database and relaxing it with the learned potential PET-OMat"}, "values": {"band_gap_eV": 3.5, "gap_type": "direct", "valence_top_at": "L", "conduction_bottom_at": "L", "least_direct_gap_eV": 3.5, "band_gap_with_spin_orbit_eV": null}, "ground_state": {"method": "r²SCAN", "program": "dft", "energy_above_hull_meV_per_atom": 0, "band_gap_eV": 1.3, "band_gap_with_spin_orbit_eV": 1.13, "magnetic_order": "ferromagnetic", "kind_of_order_is_decided_in_this_method": false}, "notes_on_the_results": {"notes": ["Both edges belong to the majority spin.", "HSE06 with spin–orbit coupling isn't set up here for magnets. The change that the coupling makes in r²SCAN would leave a gap of 3.33 eV, but what it does to this partly filled shell there needn't hold in HSE06.", "The remaining notes are on the crystal's structure and ground state.", "The magnetic order is undecided, since the lowest states are too close to rank with confidence.", "A distortion to a lower symmetry strains the crystal by up to 1.8% and shifts atoms by up to 0.01 Å, which is averaged out in the structure that is given."]}, "run_times": {"this_property": ["HSE06 single point with band energies, 2 runs (8 atoms, 50 k-points, bands at 2 k-points, spin-polarised): 35 s to 4.1 min each on 16 vCPUs.", "PBEsol+U single point, 2 runs (8 atoms, 16 k-points, spin-polarised): 3 to 4 s each on 4 vCPUs (Intel Xeon).", "PBEsol+U search for the lowest filling of the orbitals (8 atoms, 16 k-points, spin-polarised, light settings): 25 s on 4 vCPUs (Intel Xeon).", "Together these used 77 vCPU-minutes."]}}